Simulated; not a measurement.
{"formula": "CaYAlO4", "space_group": "I4mm", "property": "Seebeck coefficient against doping and temperature", "of": {"carriers": "holes"}, "method": {"name": "Boltzmann equation at a constant relaxation time, on r²SCAN's bands with spin–orbit coupling", "program": "The DFT code and BoltzTraP2 26.3.1", "known_error": "In our only tests with gaps over 1 eV in r²SCAN, on three oxides and TiCoSb, whose gaps reach 2.2 eV, it fell short of all 14 measured coefficients, typically by a third."}, "notes": ["BoltzTraP2 interpolated the bands from 144 k-points that symmetry leaves distinct, and misses further points near the edges by about 1 meV.", "Each mass is that of one parabolic band with as many holes and the same conductivity or Seebeck coefficient.", "While one sign of carrier conducts, the coefficient depends on how the relaxation time changes with energy, and not on its length. The second set of values has scattering in proportion to the density of states, which in doped crystals missed measurements by more, nearly always falling short, and sometimes had the wrong sign.", "Doping only moves the Fermi level in the static crystal's bands, which is crude at 10²¹ per cm³. Phonon drag and polarons are left out, and whether the crystal can be so doped or so heated isn't calculated.", "The remaining notes are on the crystal's structure and ground state.", "The gap in r²SCAN is typically 20 to 30% too narrow, by our tests."], "caution": "Some of these results are doubtful; see the notes after them.", "values": {"net_doping_per_cm3": [1e+18, 1e+19, 1e+20, 1e+21], "seebeck_coefficient_microvolt_per_K": {"300 K": [600, 401, 204, 53], "600 K": [676, 478, 282, 121], "900 K": [748, 550, 354, 182]}, "seebeck_coefficient_with_scattering_by_density_of_states_microvolt_per_K": {"300 K": [592, 393, 196, -3], "600 K": [640, 442, 242, 41], "900 K": [679, 481, 282, 88]}, "seebeck_coefficient_by_axis_microvolt_per_K": {"a": {"300 K": [599, 401, 203, 43], "600 K": [667, 469, 272, 103], "900 K": [731, 533, 337, 163]}, "c": {"300 K": [1091, 900, 698, 287], "600 K": [985, 786, 578, 296], "900 K": [930, 731, 529, 303]}}, "conductivity_over_relaxation_time_1e18_per_ohm_m_s": {"300 K": [0.023, 0.23, 2.3, 20], "600 K": [0.021, 0.21, 2.1, 18], "900 K": [0.017, 0.17, 1.7, 14]}, "conductivity_over_relaxation_time_by_axis_1e18_per_ohm_m_s": {"a": {"300 K": [0.035, 0.35, 3.5, 29], "600 K": [0.031, 0.31, 3.0, 24], "900 K": [0.024, 0.24, 2.3, 19]}, "c": {"300 K": [5.9e-05, 0.00061, 0.0081, 2.5], "600 K": [0.0017, 0.017, 0.19, 5.2], "900 K": [0.0043, 0.043, 0.45, 6.1]}}, "fermi_level_below_the_valence_band_top_eV": {"300 K": [-0.13, -0.07, 0.0, 0.16], "600 K": [-0.3, -0.18, -0.05, 0.12], "900 K": [-0.5, -0.32, -0.14, 0.07]}, "conductivity_mass_in_electron_masses": {"300 K": [1.2, 1.2, 1.2, 1.4], "600 K": [1.3, 1.3, 1.3, 1.6], "900 K": [1.6, 1.6, 1.7, 1.9]}, "seebeck_mass_in_electron_masses": {"300 K": [2.3, 2.3, 2.1, 1.8], "600 K": [2.1, 2.1, 2.0, 2.3], "900 K": [2.4, 2.4, 2.4, 2.7]}, "highest_power_factor_over_relaxation_time_1e10_W_per_m_K2_s": {"300 K": 9.9, "600 K": 26, "900 K": 48}, "doping_at_that_power_factor_per_cm3": {"300 K": 2e+20, "600 K": 1e+21, "900 K": 1e+21}, "seebeck_coefficient_at_that_power_factor_microvolt_per_K": {"300 K": 169, "600 K": 121, "900 K": 182}, "gap_of_these_bands_eV": 4.09}, "structure": {"cell": {"a": 3.639, "c": 11.803}, "sites": [["Ca", "2a", 0, 0, 0], ["Y", "2a", 0, 0, 0.2847], ["Al", "2a", 0, 0, 0.6378], ["O", "2a", 0, 0, 0.4735], ["O", "2a", 0, 0, 0.8108], ["O", "4b", 0, 0.5, 0.1487]], "relaxed_in": "r²SCAN", "starting_structure": "a calculated one from the Materials Project"}, "ground_state": {"method": "r²SCAN", "program": "dft", "energy_above_hull_meV_per_atom": 16, "magnetic_order": "none"}, "notes_on_the_results": {"notes": ["The bands have a gap of 4.09 eV, against a gap of 4.09 eV without spin–orbit coupling.", "Within 0.3 eV of their top, the valence bands have maxima at the zone-boundary point k = (0.5, 0.5, 0.5) (one valley) and at the zone-boundary point k = (0.5, 0.5, 0) (2 valleys, 0.18 eV lower). Here k is in the reciprocal axes of the conventional cell. Valleys with a barrier of under 15 meV between them count as one.", "The values without an axis are for grains of all orientations side by side. It can conduct under 5% as well along c as it does at best, so the coefficient there is of little use.", "The highest power factor is sought among the dopings of 10¹⁷ to 10²¹ per cm³ that give the coefficient the carriers' own sign, and leave the Fermi level within 0.5 eV of the gap. At 600 and 900 K it is still rising at one of those limits."]}, "run_times": {"this_property": ["r²SCAN+SOC single point with band energies, 2 runs (7 atoms, 147 k-points): 4 s (bands at 60 k-points) and 8 s (bands at 92 k-points) on 16 vCPUs.", "r²SCAN+SOC single point with band energies (7 atoms, 147 k-points, bands at 32 k-points): 16 s on 4 vCPUs (Intel Xeon).", "BoltzTraP2, band interpolation and Boltzmann transport (7 atoms, 14 bands, 144 irreducible k-points): 9 s on 4 vCPUs (Intel Xeon).", "BoltzTraP2, band interpolation and search for valleys (7 atoms, 14 bands, 144 irreducible k-points): 3 s on 4 vCPUs (Intel Xeon).", "Together these used 5.1 vCPU-minutes."]}}